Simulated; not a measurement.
{"formula": "NaLiCuH3", "space_group": "P2_1/m", "property": "band gap", "method": {"name": "HSE06, without phonons or spin–orbit coupling, but for the values that name the coupling", "program": "dft", "known_error": "In our tests on 80 compounds of Cu or Ag, HSE06 missed the measured gap by 0.35 eV on average, and was usually too narrow."}, "notes": ["HSE06's band edges were sought on its k-mesh, at points where the ground state's bands lie at or near their edges, and where its own levels pointed to a narrower gap. So a place that symmetry doesn't fix is usually taken from those bands, and is only rough.", "Coordinates of k are in the reciprocal axes of the conventional cell."], "structure": {"cell": {"a": 6.425, "b": 3.03, "c": 7.218, "beta": 103.04}, "sites": [["Na", "2e", 0.2026, 0.25, 0.2069], ["Li", "2e", 0.6394, 0.25, 0.1327], ["Cu", "2e", 0.088, 0.25, 0.6231], ["H", "2e", 0.1158, 0.25, 0.8475], ["H", "2e", 0.5656, 0.25, 0.8618], ["H", "2e", 0.8307, 0.25, 0.4682]], "relaxed_in": "r²SCAN", "starting_structure": "a calculated one from the Alexandria database"}, "values": {"band_gap_eV": 3.2, "gap_type": "indirect", "valence_top_at": "near k = (0.47, 0.32, −0.52)", "conduction_bottom_at": "near k = (0.02, 0, −0.25)", "least_direct_gap_eV": 3.7, "least_direct_gap_at": "near k = (0, 0.35, 0)", "band_gap_with_spin_orbit_eV": 3.19}, "ground_state": {"method": "r²SCAN", "program": "dft", "energy_above_hull_meV_per_atom": 65, "band_gap_eV": 2.35, "magnetic_order": "none"}, "notes_on_the_results": {"notes": ["The gap with spin–orbit coupling is HSE06's, less the 0.01 eV that the coupling takes from the gap in r²SCAN on this structure."]}, "run_times": {"this_property": ["HSE06 single point with band energies (12 atoms, 72 k-points, bands at 9 k-points): 14 s on 16 vCPUs (Intel Xeon).", "r²SCAN+SOC single point with band energies (12 atoms, 72 k-points, with a search for the band edges over many further k-points): 7 s on 16 vCPUs (Intel Xeon).", "Together these used 5.6 vCPU-minutes.", "Of these, the runs added for a study of the band edges with spin–orbit coupling (methods run: r²SCAN+SOC) used 1.9 vCPU-minutes.", "A calculation may also rest on runs that weren't added for it."]}}